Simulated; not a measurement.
{"formula": "TlCd3O4", "space_group": "Pmn2_1", "property": "optical response and colour of a metal", "method": {"name": "r²SCAN", "program": "dft", "known_error": "In our tests on 21 metals, its reflectance near 633 nm missed the measured one by 4 percentage points in the median, but by 19 to 28 in copper, TiN and AuAl₂, and in an earlier test by 38 in VN."}, "notes": ["The spectrum is that of independent particles, without local fields or spin–orbit coupling. The free electrons' damping isn't calculated, but taken as 0.1 eV. The transitions between bands are smeared by 0.1 eV, and their lifetimes, which would smooth peaks and dips, are left out.", "A reflectance is a flat surface's at normal incidence, and the colour is that of its mirror reflection in daylight. They and ε are means over polarisations. The film is free-standing and has that mean ε, and the sunlight is AM1.5G. The sphere is far smaller than the wavelength, and a value for a range is a mean over photon energy. The dip is the lowest clear local minimum from 390 to 750 nm, and its place is only rough.", "The lowest plasmon is taken as the first energy at which ε₁ rises through zero with an ε₂ under 2, or under 5 if that zero is sharp. The strongest peak of energy loss can lie far higher."], "structure": {"cell": {"a": 7.32, "b": 6.338, "c": 5.839}, "sites": [["Tl", "2a", 0, 0.1664, 0], ["Cd", "2a", 0, 0.8321, 0.4999], ["Cd", "4b", 0.2498, 0.3338, 0.4994], ["O", "2a", 0, 0.1657, 0.3884], ["O", "2a", 0, 0.828, 0.8806], ["O", "4b", 0.2467, 0.6645, 0.38]], "relaxed_in": "r²SCAN", "starting_structure": "a calculated one from the Alexandria database"}, "values": {"unscreened_plasma_energy_of_free_electrons_eV": 2.45, "least_unscreened_plasma_energy_over_polarisations_eV": 2.12, "polarisation_of_plasmon_and_onset": "along c", "lowest_plasmon_eV": 1.2, "interband_onset_eV": 1.71, "width_of_clear_window_above_plasmon_eV": 0.5, "reflectance_percent": {"450 nm": 18, "550 nm": 9, "633 nm": 14, "650 nm": 15}, "permittivity_at_633_nm": {"ε1": 2.4, "ε2": 2.6}, "dip_in_reflectance": {"wavelength_nm": 550, "reflectance_percent": 9}, "interband_ε2": {"0.5 eV": 0.11, "0.75 eV": 0.02, "1 eV": 0.12, "1.25 eV": 2.1, "1.5 eV": 2.1, "2 eV": 2.3, "3 eV": 3.4, "5 eV": 2.5}, "colour_CIELAB": {"L*": 38, "a*": 13, "b*": -17, "C*": 21}, "sunlight_absorbed_by_an_opaque_piece_percent": 77, "daylight_through_a_10_nm_film_percent": 85, "width_of_hyperbolic_range_eV": 0.26, "absorption_of_a_small_sphere_in_water_um2_per_um3": {"400 to 700 nm": 9.9, "700 to 1350 nm": 10}, "mean_interband_ε2_from_800_to_2500_nm": 0.92}, "ground_state": {"method": "r²SCAN", "program": "dft", "energy_above_hull_meV_per_atom": 101, "magnetic_order": "none"}, "notes_on_the_results": {"notes": ["The free electrons' plasma energy is 2.45 eV (2.4 along a, 2.1 along b and 2.8 along c). The plasmon is given for light polarised along c, where the crystal conducts best. With the transitions between bands, the lowest plasmon lies at 1.20 eV, where that polarisation's ε₁ rises through zero and ε₂, with the free electrons' part, is 0.47. By axis, the lowest plasmons are: 0.97 eV along a, 0.86 eV along b and 1.20 eV along c.", "Up to 8 eV, the mean ε₂ of the transitions between bands has local peaks of 2.9 at 1.8 eV, 3.5 at 3.1 eV and 2.8 at 5.6 eV. For light polarised along c, the ε₂ of the transitions between bands first reaches 1 at 1.71 eV. It stays under 1 from the plasmon up to 1.71 eV, which is a clear window of 0.50 eV.", "At 633 nm, depending on the polarisation, it reflects 17% along a, 10% along b and 13% along c, a contrast of 7 points.", "Between 0.5 and 5 eV, a small sphere of it in water absorbs with its most prominent peak at 0.95 eV, where its cross-section for each volume is 40 μm² per μm³ and ε is −3.4 + 0.88i for the polarisation that absorbs most. The sphere's plasmon needs ε₁ near −3.5 and a small ε₂.", "From 0.89 eV to 1.15 eV the crystal is hyperbolic: ε₁ is negative for one polarisation and positive for another, and in both larger in size than ε₂. The loss matters least at 0.96 eV, where ε is −0.11 + 0.74i along a, 2.1 + 0.57i along b and −3.2 + 0.86i along c. Its lower end is set by the positive ε₁, and just beyond it ε is 0.47 + 0.67i along b. Its upper end is set by the negative ε₁, and just beyond it ε is −0.46 + 0.51i along c."]}, "run_times": {"this_property": ["r²SCAN single point with independent-particle optics (16 atoms, 240 k-points, 120-point k-mesh for the optics, 179 bands, k·p interpolation between the k-points): 34 s on 16 vCPUs (AMD EPYC)."]}}